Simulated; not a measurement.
{"formula": "Ra2LuIrO6", "space_group": "Fm-3m", "property": "Mössbauer parameters", "of": {"nucleus": "193Ir"}, "method": {"name": "r²SCAN", "program": "dft", "known_error": "In our tests its isomer shifts missed 7 measured ones by 0.12 mm/s on average, of a range of 2.5, but none was in an alloy."}, "notes": ["The parameters are for atoms at rest. They are calculated with harder PAW data than usual. Velocities are for the γ ray of 73 keV.", "The hyperfine field rests on the calculated magnetic order, leaves out its orbital and dipolar parts, which can be as large, and isn't given as a value. It has hardly been tested at this nucleus, and may be several times off.", "The isomer shift is against Ir metal, from the density at the nucleus by a straight line that is fitted to the measured shifts of 7 sites. So few sites make the known error itself unsure, and five of them are complex ions, which we calculated in salts of our own choice.", "The values leave out spin–orbit coupling.", "The remaining notes are on the crystal's structure and ground state.", "Nearly all the compounds of Ra from which the hull is built are copies of like elements' compounds, so a missing competing phase is likelier than usual.", "Without a U, r²SCAN can turn an insulating oxide or halide with moments into a metal.", "The magnetic orders were compared without spin–orbit coupling, which is strong on Ir, and can change which is lowest.", "r²SCAN can give a metal moments that are too large, or that the real one lacks, and can choose the wrong order."], "caution": "The crystal's structure or ground state is in some doubt; see the notes after the results.", "values": {"sites": {"Ir": {"isomer_shift_mm_per_s": -0.28, "quadrupole_splitting_mm_per_s": 0, "contact_hyperfine_field_T": null}}}, "structure": {"cell": {"a": 8.374}, "sites": [["Ra", "8c", 0.25, 0.25, 0.25], ["Lu", "4a", 0, 0, 0], ["Ir", "4b", 0.5, 0.5, 0.5], ["O", "24e", 0.2629, 0, 0]], "relaxed_in": "r²SCAN", "starting_structure": "a guess, made by putting other elements into another crystal's structure, with its cell estimated from like compounds, by learned potentials and a fit to DFT's volumes"}, "ground_state": {"method": "r²SCAN", "program": "dft", "energy_above_hull_meV_per_atom": 0, "magnetic_order": "ferromagnetic"}, "notes_on_the_results": {"notes": ["At Ir the calculation gives a contact hyperfine field of −61.7 T, counted as positive along the crystal's net spin moment.", "By Löwdin's projections, Ir's d orbitals hold 6.79 electrons. These counts move charge from anions to cations, so they compare only between sites with like neighbours, and to about 0.03 electron.", "The remaining notes are on the crystal's structure and ground state.", "The Ir ions lie on a symmetry axis and, by a rough count from the net moment, may have their d level partly filled. Uniform strains that split it led to no clearly lower state, but no run started from a Jahn–Teller distortion that alternates from ion to ion. So r²SCAN could have missed a gap that needs such a distortion, or an order of the orbitals or charges.", "By the formula's charges, its Ir has four 5d electrons, and in an octahedron spin–orbit coupling usually leaves such an ion with no moment (J = 0). So the real crystal may well have no moments on Ir, and no order of them. In our tests K₂OsBr₆ and Ba₂YIrO₆ kept their moments even with the coupling, though both are really non-magnetic (Warzanowski et al., doi:10.1103/PhysRevB.108.125120, 2023; and Hammerath et al., arXiv:1707.06027, 2017)."]}, "run_times": {"this_property": ["r²SCAN single point with electric field gradients, 2 runs (10 atoms, spin-polarised, 800 eV cutoff): 24 s (11×11×11 k-mesh) and 42 s (14×14×14 k-mesh) on 16 vCPUs (Intel Xeon).", "r²SCAN single point (10 atoms, 1,024 k-points, spin-polarised): 70 s on 4 vCPUs (Intel Xeon).", "Together these used 22 vCPU-minutes."]}}